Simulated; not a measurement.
{"formula": "HfZrC2", "space_group": "P4/mmm", "property": "phonon spectrum", "method": {"name": "harmonic phonons by finite displacements in r²SCAN", "program": "The DFT code for the forces and phonopy 4.13 for the dynamical matrices, with our own scripts for the force constants, their interpolation and the sums", "known_error": "In our tests on crystals that r²SCAN makes metals without moments, the entropy at 298 K was typically 2% from the measured one and at worst 13% too low (13 crystals), the highest optical frequency at Γ, without any longitudinal shift, typically 4% and at worst 14% (14), and the zone's boundary wasn't tested. Those tests had phonopy's usual interpolation, and not this one, which hasn't been tested against measurement. It's least sure for the softest sound waves, which it can make too stiff or too soft, and so for the displacements, above all in layers, chains or molecules."}, "notes": ["The force constants are from frozen waves at 10 distinct wavevectors, on a superlattice that is at least 13 Å across.", "The electrons are smeared by 0.15 eV, which weakens any anomaly that comes from the Fermi surface.", "The sums over the modes are given whether or not the crystal survives to each temperature, and leave out anharmonicity, thermal expansion and the electrons' part.", "The k-points can move a metal's low modes far: in our tests a denser mesh raised one by half in one metal, and made a large imaginary one real in another.", "An instability that the Fermi surface causes between the calculated wavevectors could be missed, as could a weak one to a uniform strain.", "The Debye temperature is that of a Debye spectrum with the same mean frequency, and can lie far from the usual one, which rests on the sound waves.", "The values leave out spin–orbit coupling."], "values": {"has_imaginary_modes": false, "highest_frequency_cm-1": 695, "optical_frequencies_at_gamma_cm-1": [179, 179, 230, 409, 409, 412, 470, 470, 568], "frequencies_at_zone_boundary_cm-1": {"Z": [112, 112, 154, 154, 155, 222, 428, 428, 457, 457, 607, 627], "X": [123, 149, 180, 201, 204, 294, 498, 525, 538, 552, 648, 657], "R": [126, 139, 151, 185, 284, 316, 522, 527, 543, 547, 682, 695], "M": [149, 158, 158, 206, 250, 250, 444, 465, 465, 486, 567, 567], "A": [170, 170, 176, 249, 249, 255, 535, 535, 538, 538, 595, 622]}, "dispersion_cm-1": {"(ζ, 0, 0)": {"ζ = 0": [0, 0, 0, 179, 179, 230, 409, 409, 412, 470, 470, 568], "ζ = 1/8*": [55, 57, 86, 180, 201, 228, 422, 426, 464, 484, 517, 565], "ζ = 1/4*": [93, 102, 148, 182, 223, 244, 446, 468, 514, 556, 560, 599], "ζ = 3/8*": [115, 134, 181, 187, 212, 280, 477, 514, 540, 543, 625, 647], "ζ = 1/2": [123, 149, 180, 201, 204, 294, 498, 525, 538, 552, 648, 657]}, "(ζ, ζ, 0)": {"ζ = 0": [0, 0, 0, 179, 179, 230, 409, 409, 412, 470, 470, 568], "ζ = 1/8*": [75, 76, 109, 194, 207, 227, 426, 426, 499, 511, 546, 562], "ζ = 1/4": [123, 124, 162, 217, 220, 242, 440, 442, 538, 539, 606, 620], "ζ = 3/8*": [148, 151, 169, 210, 242, 252, 454, 462, 504, 543, 561, 603], "ζ = 1/2": [149, 158, 158, 206, 250, 250, 444, 465, 465, 486, 567, 567]}, "(0, 0, ζ)": {"ζ = 0": [0, 0, 0, 179, 179, 230, 409, 409, 412, 470, 470, 568], "ζ = 1/8*": [41, 41, 62, 177, 177, 230, 414, 414, 443, 470, 470, 579], "ζ = 1/4*": [75, 75, 110, 172, 172, 229, 423, 423, 468, 468, 512, 604], "ζ = 3/8*": [100, 100, 143, 162, 162, 225, 427, 427, 461, 461, 577, 624], "ζ = 1/2": [112, 112, 154, 154, 155, 222, 428, 428, 457, 457, 607, 627]}}, "density_of_states": {"bin_width_cm-1": 40, "percent_of_modes": [0, 1, 4, 15, 10, 9, 9, 2, 0, 0, 1, 6, 10, 17, 3, 7, 5, 0]}, "mean_frequency_cm-1": 367, "mean_frequency_by_element_cm-1": {"Hf": 154, "Zr": 225, "C": 545}, "debye_temperature_of_the_mean_frequency_K": 705, "widest_gap_cm-1": 93, "branch_groups": [{"branches": 6, "range_cm-1": [0, 316], "kinetic_energy_percent": {"Hf": 50, "Zr": 49}}, {"branches": 6, "range_cm-1": [409, 695], "kinetic_energy_percent": {"C": 99}}], "zero_point_energy_meV_per_atom": 68.3, "vibrational_free_energy_meV_per_atom": {"50 K": 68, "100 K": 67, "200 K": 59, "298 K": 43, "600 K": -39, "1000 K": -204}, "vibrational_entropy_J_per_K_mol_atoms": {"50 K": 0.8, "100 K": 4.1, "200 K": 11.7, "298 K": 18.4, "600 K": 33.3, "1000 K": 45.4}, "isochoric_heat_capacity_J_per_K_mol_atoms": {"50 K": 2.4, "100 K": 7.5, "200 K": 14.7, "298 K": 18.8, "600 K": 23.1, "1000 K": 24.2}, "isochoric_specific_heat_at_298_K_J_per_g_K": 0.256, "mean_on_site_force_constant_N_per_m": {"Hf": 274, "Zr": 292, "C": 214}, "rms_displacement_along_one_axis_at_298_K_Å": {"Hf": 0.047, "Zr": 0.047, "C": 0.059}, "rms_displacement_along_one_axis_at_0_K_Å": {"Hf": 0.026, "Zr": 0.03, "C": 0.052}, "rms_displacement_by_axis_at_298_K_Å": {"Hf": {"c": 0.047, "perpendicular to c": 0.048}, "Zr": {"c": 0.047, "perpendicular to c": 0.047}, "C": {"c": 0.059, "perpendicular to c": 0.059}}}, "structure": {"cell": {"a": 3.306, "c": 4.676}, "sites": [["Hf", "1a", 0, 0, 0], ["Zr", "1d", 0.5, 0.5, 0.5], ["C", "1b", 0, 0, 0.5], ["C", "1c", 0.5, 0.5, 0]], "relaxed_in": "r²SCAN", "starting_structure": "a calculated one from the Materials Project"}, "ground_state": {"method": "r²SCAN", "program": "dft", "energy_above_hull_meV_per_atom": 5, "magnetic_order": "none"}, "notes_on_the_results": {"notes": ["For the interpolation, each force constant is shared among its pair's periodic images, with weights that fall as the seventh power of their distance, and the shares are then adjusted to meet Born and Huang's conditions of rotational invariance and zero stress. That leaves the modes at the superlattice's own wavevectors as they were calculated.", "The zone's boundary is listed only where a wave doubles the cell. The softest mode there has 99% of its kinetic energy on Hf, and moves the atoms mostly perpendicular to c. Hf moves furthest.", "The dispersion's lines are in the reciprocal axes of the conventional cell, and run from Γ up to the wave that doubles the primitive cell. A point with * is interpolated, which is least sure for the lowest branches, and can make a real mode imaginary, or an imaginary one real."]}, "run_times": {"this_property": ["r²SCAN single point (4 atoms, 3,456 k-points): 9 s on 4 vCPUs (AMD EPYC).", "r²SCAN single point, 29 runs: from 17 s (4 atoms, 3,456 k-points) to 2.9 min (16 atoms, 864 k-points) on 16 vCPUs, summing to 29 min.", "phonopy, phonon spectrum and thermal properties from given force constants (4 atoms): 2 s on 4 vCPUs (AMD EPYC).", "phonopy, phonon spectrum and thermal properties from given force constants (4 atoms): 1 s on 1 vCPU (Intel Xeon).", "phonopy, phonon density of states from given force constants (4 atoms): 1 s on 1 vCPU (Intel Xeon).", "phonopy, phonon dispersion from given force constants (4 atoms): 1 s on 1 vCPU (Intel Xeon).", "Together these used 7.8 vCPU-hours."]}}